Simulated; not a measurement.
{"formula": "Mg4Rh5Ir", "space_group": "P4/mmm", "property": "magnetic ground state among collinear orders", "method": {"name": "r²SCAN", "program": "dft", "known_error": "On metals with no moment on V to Ni or in an f shell in our tests, it told rightly whether a magnet has a net moment or is an antiferromagnet in 4 of 7, gave moments to 7 of 18 that have no magnetic order, and made weak magnets' moments several times too large. Its competing phases and elements may have used any of our builds. Put on one zero, their energies agreed within 0.13 meV per atom in nine of ten, but about one magnetic run in fifty ended in another state."}, "notes": ["The moments are spins alone, and a site's is that within a sphere whose radius is about 0.4 of its atom's shortest bond.", "A label such as Rh2 counts that element's sites, in the structure's order.", "The values with spin–orbit coupling rest on a further run, with no atom moved and the spins started along c. All the others leave it out.", "The magnetic orders were compared without spin–orbit coupling, which is strong on Ir, and can change which is lowest.", "r²SCAN can give a metal moments that are too large, or that the real one lacks, and can choose the wrong order."], "caution": "Some of these results are doubtful; see the notes after them.", "structure": {"cell": {"a": 3.038, "c": 15.823}, "sites": [["Mg", "2g", 0, 0, 0.0982], ["Mg", "2g", 0, 0, 0.2948], ["Rh", "1c", 0.5, 0.5, 0], ["Rh", "2h", 0.5, 0.5, 0.1967], ["Rh", "2h", 0.5, 0.5, 0.4002], ["Ir", "1b", 0, 0, 0.5]], "relaxed_in": "r²SCAN", "starting_structure": "a calculated one from the Alexandria database"}, "values": {"magnetic_order": "antiferromagnetic", "kind_of_order_is_decided_in_this_method": true, "net_moment_μB_per_formula_unit": 0.0, "site_moments_μB": {"Rh2": [0.07, -0.07], "Rh3": [0.47, -0.47], "Ir": [0.68, -0.68]}, "with_spin_orbit": {"sizes_of_spin_moments_μB": {"Rh": {"from": 0.0, "to": 0.4}, "Ir": 0.57}}, "without_it_on_the_same_k_points": {"sizes_of_spin_moments_μB": {"Rh": {"from": 0.0, "to": 0.48}, "Ir": 0.71}}, "list_of_orders": [{"order": "the ground state's order (spins opposed in all of the Rh3–Rh3 pairs at 12.66 Å)", "energy_meV_per_magnetic_atom": -4.3}, {"order": "parallel spins", "energy_meV_per_magnetic_atom": 0}, {"order": "no moments", "energy_meV_per_magnetic_atom": 13.2}]}, "ground_state": {"method": "r²SCAN", "program": "dft", "energy_above_hull_meV_per_atom": 92}, "notes_on_the_results": {"notes": ["By their coarse meshes of k-points, the list's energies can be several meV off.", "Spins are parallel out to 12.56 Å, and opposed in all of the Rh3–Rh3 pairs at 12.66 Å and in none of the Ir–Ir pairs at 12.89 Å. The spins form (001) layers 1.6 to 12.7 Å apart, three up and three down.", "This is the lowest state found from 15 collinear starts. The list's distances and energies, per magnetic atom, are from rougher runs with fewer k-points, on the structure relaxed from parallel spins. With the full k-points, and relaxed only where that promised a gain, this state lies 4.1 meV per magnetic atom below parallel spins. Relaxing this order promised next to no gain, so its structure is the one to which the parallel start relaxed. The atoms that count as magnetic here are 2/5 of the Rh and all of the Ir."]}}